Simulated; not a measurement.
{"formula": "K3La3ZrSe8", "space_group": "R-3m", "property": "refractive index and optical absorption", "method": {"name": "r²SCAN+rVV10 by independent particles, moved to HSE06's gap, without excitons, local fields, phonons or spin–orbit coupling", "program": "dft", "known_error": "In our tests on 54 crystals with direct gaps over 1.2 eV, it missed the refractive index measured below the gap by 3% on average, while Abbe numbers were about a quarter too high, and absorption near the edge was often only half the measured."}, "notes": ["r²SCAN+rVV10 misplaces the f levels of La, so the transitions from or to them are unreliable.", "The onsets share the error of HSE06's gap. In our tests on 150 semiconductors to which it gave 1 to 4 eV, HSE06 missed the measured gap by 0.3 eV on average, and was up to about 1 eV too narrow in ionic ones.", "The remaining notes are on the crystal's structure and ground state.", "The gap in r²SCAN+rVV10 is typically 20 to 30% too narrow, by our tests."], "caution": "Some of these results are doubtful; see the notes after them.", "values": {"refractive_index_at_long_wavelengths": 2.33, "electronic_permittivity": 5.41, "refractive_index_at_589_nm": 2.54, "refractive_index_at_589_nm_by_polarisation": {"across c": 2.64, "along c": 2.34}, "birefringence_at_long_wavelengths": 0.2, "birefringence_at_589_nm": 0.297, "abbe_number": null, "onset_of_direct_absorption_at_1_per_μm_eV": 2.69, "onset_above_band_gap_eV": 0.24, "onset_of_direct_absorption_at_10_per_μm_eV": 3.0, "direct_absorption_at_589_nm_per_μm": 0, "efficiency_of_an_ideal_solar_cell_0.5_μm_thick_by_direct_absorption_percent": 9.2}, "structure": {"cell": {"a": 8.589, "c": 22.922}, "sites": [["K", "9d", 0.5, 0, 0.5], ["La", "9e", 0.5, 0, 0], ["Zr", "3a", 0, 0, 0], ["Se", "6c", 0, 0, 0.2607], ["Se", "18h", 0.1525, 0.8475, 0.0672]], "relaxed_in": "r²SCAN+rVV10", "starting_structure": "a calculated one from the Alexandria database"}, "ground_state": {"method": "r²SCAN+rVV10", "program": "dft", "energy_above_hull_meV_per_atom": 31, "magnetic_order": "none"}, "notes_on_the_results": {"notes": ["Every transition is moved up by 0.42 eV, which makes the least direct gap 2.45 eV, as in HSE06. That is also its band gap.", "The transition across r²SCAN+rVV10's least direct gap, at Γ, is weak: its Kane energy 2|p|²/m is 0.16 eV, as a mean over polarisations (0.24 across c and 0.00 along c). That is summed over the 2 transitions within about 0.03 eV of the lowest. The first transition at that point whose mean Kane energy is 1 eV or more lies 0.47 eV higher.", "Some polarisation reaches 1 per μm at 2.65 eV, and at 2.77 eV all of them do, a spread of 0.12 eV. By axis, it is first reached at 2.65 eV across c and 2.77 eV along c.", "Up to 9 eV, the mean ε₂, smoothed by 0.1 eV, has peaks of 5.7 at 3.2 eV, 5.1 at 4.4 eV and 7.2 at 6.6 eV.", "The mean index rises by 0.2601 from 656 to 486 nm, for an Abbe number of 5.9, which doesn't count, since the crystal absorbs at or near those wavelengths.", "Sunlight (AM1.5G) offers 6.8 mA/cm² above the band gap of 2.45 eV, of which a film 500 nm thick on a mirror, with no reflection at its front, absorbs 4.6. With only the radiative loss of a perfect absorber with that gap, a film's efficiency would be 9.2%.", "Spin–orbit coupling, which is left out, narrows the least direct gap by 0.15 eV, and may move the onsets by as much."]}, "run_times": {"this_property": ["HSE06 single point with band energies (15 atoms, 25 k-points, bands at 3 k-points): 45 s on 16 vCPUs (Intel Xeon).", "r²SCAN+rVV10 single point with independent-particle optics (15 atoms, 50 k-points, 226 bands, k·p interpolation between the k-points): 86 s on 4 vCPUs (Intel Xeon).", "r²SCAN+rVV10 single point with independent-particle optics (15 atoms, 50 k-points, 1 k-point for the optics, 71 empty bands): 82 s on 4 vCPUs (Intel Xeon).", "Together these used 23 vCPU-minutes."]}}